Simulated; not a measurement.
{"formula": "CaRhCu4", "space_group": "F-43m", "property": "electric field gradients and quadrupole couplings", "method": {"name": "r²SCAN", "program": "dft", "known_error": "In our tests on 74 crystals, 83 quadrupole couplings of various elements lay typically 10% from the measured ones, and within 25% four times in five, though small ones can be far off."}, "notes": ["The gradients are for atoms at rest. Vzz is the tensor's principal value of largest size. A coupling is the size of eQVzz/h, for the isotope's tabulated quadrupole moment Q (Stone, IAEA, INDC(NDS)-0833, 2021)."], "structure": {"cell": {"a": 6.965}, "sites": [["Ca", "4a", 0, 0, 0], ["Rh", "4c", 0.25, 0.25, 0.25], ["Cu", "16e", 0.6242, 0.6242, 0.6242]], "relaxed_in": "r²SCAN", "starting_structure": "a calculated one from the Alexandria database"}, "values": {"sites": {"Ca": {"Vzz_1e21_V_per_m2": 0.0}, "Rh": {"Vzz_1e21_V_per_m2": 0.0}, "Cu": {"Vzz_1e21_V_per_m2": -1.83, "asymmetry": 0.0, "Vzz_axis": "along ⟨111⟩", "isotope": "63Cu", "quadrupole_coupling_size_MHz": 9.75, "highest_NQR_line_MHz": 4.87}}}, "ground_state": {"method": "r²SCAN", "program": "dft", "energy_above_hull_meV_per_atom": 95, "magnetic_order": "none"}, "notes_on_the_results": {"notes": ["Among the atoms of Cu, Vzz lies along 4 different directions.", "By Löwdin's projections, Cu's d orbitals hold 9.77 electrons, and dxy + dx²−y² − (dxz + dyz)/2 − dz² is +0.03, with z along the axis of Vzz. These counts move charge from anions to cations, so they compare only between sites with like neighbours, and to about 0.03 electron. A positive imbalance makes Vzz more positive, but uneven p orbitals, which aren't counted, often outweigh it."]}, "run_times": {"this_property": ["r²SCAN single point with electric field gradients, 2 runs (6 atoms): 10 s (13×13×13 k-mesh) and 17 s (17×17×17 k-mesh) on 4 vCPUs (AMD EPYC).", "r²SCAN single point (6 atoms, 1,024 k-points): 9 s on 4 vCPUs (AMD EPYC).", "Together these used 2.4 vCPU-minutes."]}}